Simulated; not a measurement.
{"material": "AlN with Gd on 25% of the cation sites, stress-free", "series": ["AlN with 12 X on cation sites, in a cell of 48 formula units, stress-free: the element X changes", "AlN with n Gd on cation sites, in a cell of 48 formula units, stress-free: the number n changes"], "method": "Plane-wave PAW DFT in our DFT code, with static nuclei, in a neutral periodic cell of 48 formula units, Al36Gd12N48. Structures were searched with the learned potential PET-MAD, which also proposed the steps, and relaxed on r²SCAN+rVV10's forces at the k-point (¼, ¼, ¼). Values in r²SCAN, PBEsol and LDA are each relaxed again in that functional, on its own lattice, and HSE06's are single points on the r²SCAN+rVV10 structures. Energies, gaps and charges are taken on four k-points that include Γ, after a search for lower electronic states, which also tries spin in the main method, and in the others if the gap is narrow. A gap is between the last filled and the first empty level there, a defect's included. The smooth cutoff is centred at 570 eV, or 510 eV in HSE06. The cell's size and c/a are free, and it keeps its hexagonal or cubic shape. The cations are in one fixed quasi-random arrangement. The 4f shell of Gd is held in the core. Coordinations are Hoppe's effective ones, with their weighted bond lengths. The layered structure is the wurtzite's own cell, relaxed with each column's mean buckling held at zero, so it needn't be a minimum. Rock salt and zinc blende have a quasi-random arrangement of their own. Two cells' levels are lined up by the mean electrostatic potential at their N atoms. There is no vibrational, surface or interface energy.", "known_errors": ["The checks against measurements give mean differences, for r²SCAN+rVV10 unless another method is named. Our marks were set beforehand. A value's is in brackets, and changes between compositions or stresses have to be within 50% of their size, with 80% going the right way.", "The lattice constant a, against AlScN and GaScN films: 0.8% off on 13 values (mark 1%); the changes are 31% off; 9 of 9 go the right way. This met our marks.", "The ratio c/a, against AlScN, AlBN, GaScN and ZnMgO films: 0.9% off on 20 values (mark 1.5%); the changes are 33% off; 12 of 12 go the right way. This met our marks.", "The HSE06 gap, against AlScN, AlBN, AlYN and ZnMgO films: 12% off on 13 values (mark 10%); the changes are 39% off; 7 of 8 go the right way. This missed our marks.", "The dopant's share past which rock salt is lower than wurtzite, against where it first appears in films: 33% off on 4 values (mark 25%). This missed our marks. It's 49% against 35 to 40% in AlScN, 37% against 58% in ZnMgO, and 19% against 30% in AlCrN.", "Other dopants weren't checked, nor the effects of vacancies or strain.", "VASP's r²SCAN+rVV10 differs by 1% on 7 energies (of 339 meV per formula unit on average).", "In undoped crystals, on 33 energies (of 350 meV per formula unit on average), the differences from the RPA are 3% for r²SCAN+rVV10, 5% for r²SCAN, 9% for PBEsol, 6% for LDA and 4% for HSE06.", "A doped cell's stress-free phases are searched twice, the second time harder. So a lower form may remain.", "Another quasi-random arrangement of the dopants changed 36 energies between phases by 5% on average, and 27 meV per formula unit at most."], "energy_over_the_wurtzite_phase_meV_per_formula_unit": {"layered hexagonal (held flat)": {"r²SCAN+rVV10": 277.6, "r²SCAN": 281.0, "PBEsol": 230.5, "LDA": 234.1, "HSE06": 272.7, "methods_agree_on_the_sign": "yes"}, "rock salt": {"r²SCAN+rVV10": 399.8, "r²SCAN": 433.9, "PBEsol": 314.6, "LDA": 309.7, "HSE06": 406.6, "methods_agree_on_the_sign": "yes"}, "zinc blende": {"r²SCAN+rVV10": 109.0, "r²SCAN": 108.6, "PBEsol": 102.3, "LDA": 104.2, "HSE06": 114.5, "methods_agree_on_the_sign": "yes"}}, "lowest_of_these": {"r²SCAN+rVV10": "wurtzite", "r²SCAN": "wurtzite", "PBEsol": "wurtzite", "LDA": "wurtzite", "HSE06": "wurtzite"}, "changes": {"from": "AlN, stress-free", "the layered hexagonal (held flat) phase's energy over the wurtzite phase's, in meV per formula unit": {"r²SCAN+rVV10": 60.2, "r²SCAN": 53.6, "PBEsol": 45.8, "LDA": 52.9, "HSE06": 56.8, "methods_agree_on_the_sign": "yes"}, "the rock salt phase's energy over the wurtzite phase's, in meV per formula unit": {"r²SCAN+rVV10": 98.9, "r²SCAN": 91.7, "PBEsol": 105.9, "LDA": 115.7, "HSE06": 116.2, "methods_agree_on_the_sign": "yes"}, "the zinc blende phase's energy over the wurtzite phase's, in meV per formula unit": {"r²SCAN+rVV10": 61.1, "r²SCAN": 60.3, "PBEsol": 57.8, "LDA": 59.1, "HSE06": 62.2, "methods_agree_on_the_sign": "yes"}, "the wurtzite phase's gap, in eV": {"r²SCAN+rVV10": -1.77, "r²SCAN": -1.75, "PBEsol": -1.42, "LDA": -1.75, "HSE06": -1.75, "methods_agree_on_the_sign": "yes"}, "the wurtzite phase's last filled and first empty levels, in eV": {"HSE06": [0.45, -1.31]}}, "phases": {"wurtzite": {"search": "PET-MAD relaxed 51 starts, of which 51 kept this phase, and r²SCAN+rVV10 refined 2.", "r²SCAN+rVV10": {"a_A": 3.287, "c_A": 5.167, "c_over_a": 1.572, "mean_u": 0.3877, "least_and_most_buckling_of_a_column_A": [0.17, 0.75], "volume_per_cation_site_A3": 24.17, "by_element": {"Al": {"coordination": 3.9, "bond_A": 1.915, "bader_charge_e": 2.48}, "Gd": {"coordination": 4.1, "bond_A": 2.255, "bader_charge_e": 1.86}, "N": {"coordination": 3.4, "bond_A": 1.943, "bader_charge_e": -2.33}}}, "r²SCAN": {"a_A": 3.293, "c_A": 5.177}, "PBEsol": {"a_A": 3.293, "c_A": 5.158}, "LDA": {"a_A": 3.266, "c_A": 5.115}, "gap_eV": {"r²SCAN+rVV10": 3.12, "r²SCAN": 3.15, "PBEsol": 2.69, "LDA": 2.67, "HSE06": 3.88}}, "layered hexagonal (held flat)": {"r²SCAN+rVV10": {"a_A": 3.46, "c_A": 4.544, "c_over_a": 1.313, "mean_u": 0.5, "least_and_most_buckling_of_a_column_A": [0.0, 0.0], "volume_per_cation_site_A3": 23.56, "by_element": {"Al": {"coordination": 4.0, "bond_A": 1.954, "bader_charge_e": 2.49}, "Gd": {"coordination": 4.7, "bond_A": 2.267, "bader_charge_e": 1.86}, "N": {"coordination": 3.7, "bond_A": 1.989, "bader_charge_e": -2.34}}}, "r²SCAN": {"a_A": 3.48, "c_A": 4.531}, "PBEsol": {"a_A": 3.471, "c_A": 4.512}, "LDA": {"a_A": 3.444, "c_A": 4.468}, "gap_eV": {"r²SCAN+rVV10": 1.7, "r²SCAN": 1.88, "PBEsol": 1.35, "LDA": 1.28, "HSE06": 2.39}, "last_filled_and_first_empty_levels'_shifts_from_the_wurtzite_phase_eV": {"HSE06": [1.02, -0.47]}}, "rock salt": {"search": "PET-MAD relaxed 67 starts, of which 67 kept this phase, and r²SCAN+rVV10 refined 8.", "r²SCAN+rVV10": {"a_A": 4.38, "volume_per_cation_site_A3": 21.01, "by_element": {"Al": {"coordination": 4.9, "bond_A": 2.015, "bader_charge_e": 2.5}, "Gd": {"coordination": 5.5, "bond_A": 2.349, "bader_charge_e": 1.89}, "N": {"coordination": 4.4, "bond_A": 2.051, "bader_charge_e": -2.35}}}, "r²SCAN": {"a_A": 4.397}, "PBEsol": {"a_A": 4.365}, "LDA": {"a_A": 4.328}, "gap_eV": {"r²SCAN+rVV10": 2.13, "r²SCAN": 2.19, "PBEsol": 1.7, "LDA": 1.63, "HSE06": 2.85}, "last_filled_and_first_empty_levels'_shifts_from_the_wurtzite_phase_eV": {"HSE06": [0.54, -0.48]}}, "zinc blende": {"search": "PET-MAD relaxed 51 starts, of which 51 kept this phase, and r²SCAN+rVV10 refined 2.", "r²SCAN+rVV10": {"a_A": 4.596, "volume_per_cation_site_A3": 24.26, "by_element": {"Al": {"coordination": 4.0, "bond_A": 1.918, "bader_charge_e": 2.48}, "Gd": {"coordination": 4.0, "bond_A": 2.243, "bader_charge_e": 1.83}, "N": {"coordination": 3.5, "bond_A": 1.943, "bader_charge_e": -2.32}}}, "r²SCAN": {"a_A": 4.604}, "PBEsol": {"a_A": 4.599}, "LDA": {"a_A": 4.561}, "gap_eV": {"r²SCAN+rVV10": 3.11, "r²SCAN": 3.14, "PBEsol": 2.62, "LDA": 2.68, "HSE06": 3.82}, "last_filled_and_first_empty_levels'_shifts_from_the_wurtzite_phase_eV": {"HSE06": [-0.1, -0.16]}}}, "r²SCAN+rVV10_structure_of_the_wurtzite_phase": {"cell_A": [[9.862, 0.0, 0.0], [0.0, 11.387, 0.0], [0.0, 0.0, 10.333]], "fractional_positions": {"Al": "0.0001 0.0074 0.9957; 0.1569 0.2537 0.0037; 0.9953 0.1608 0.2482; 0.1602 0.4116 0.2418; 0.9889 0.0034 0.5025; 0.1403 0.2571 0.4966; 0.9889 0.1712 0.7491; 0.1489 0.4156 0.7531; 0.9981 0.4988 0.9926; 0.0054 0.6747 0.2570; 0.1523 0.9252 0.2657; 0.9883 0.4977 0.5058; 0.1482 0.7571 0.5064; 0.9835 0.6628 0.7418; 0.1513 0.9193 0.7452; 0.3241 0.1783 0.2705; 0.5074 0.4058 0.2663; 0.5131 0.2466 0.4881; 0.3315 0.4935 0.0094; 0.5045 0.7470 0.9949; 0.5133 0.9261 0.2652; 0.5174 0.7511 0.5103; 0.5127 0.9082 0.7416; 0.8373 0.2462 0.9923; 0.6758 0.1562 0.2676; 0.6815 0.9946 0.5034; 0.8329 0.2494 0.5082; 0.6781 0.1604 0.7386; 0.8404 0.4172 0.7515; 0.6657 0.5032 0.9957; 0.8371 0.7454 0.9911; 0.8450 0.9197 0.2552; 0.6818 0.5034 0.5108; 0.8342 0.7506 0.5052; 0.6829 0.6718 0.7522; 0.8449 0.9136 0.7443", "Gd": "0.1371 0.7517 0.9976; 0.3348 0.9944 0.0121; 0.5120 0.2596 0.0202; 0.3345 0.9945 0.4858; 0.3203 0.1642 0.7363; 0.5093 0.4124 0.7349; 0.3366 0.6734 0.2416; 0.3188 0.4929 0.4821; 0.3302 0.6765 0.7446; 0.6797 0.9906 0.9942; 0.8456 0.4105 0.2437; 0.6731 0.6746 0.2394", "N": "0.0014 0.0039 0.1872; 0.1546 0.2479 0.1920; 0.9895 0.1634 0.4365; 0.1217 0.4083 0.4213; 0.9958 0.0101 0.6871; 0.1289 0.2636 0.6805; 0.9987 0.1695 0.9378; 0.1609 0.4161 0.9433; 0.0286 0.5234 0.1742; 0.1519 0.7707 0.2134; 0.9934 0.6619 0.4440; 0.1329 0.9125 0.4451; 0.9969 0.5014 0.6908; 0.1296 0.7608 0.6931; 0.9674 0.6456 0.9207; 0.1491 0.9347 0.9256; 0.3307 0.0079 0.2432; 0.5052 0.2390 0.2409; 0.3204 0.2002 0.4551; 0.5296 0.4129 0.4524; 0.3326 0.9665 0.7046; 0.5216 0.2260 0.6704; 0.3190 0.1829 0.9537; 0.4983 0.4400 0.9464; 0.3370 0.4668 0.2039; 0.5029 0.7881 0.1716; 0.3320 0.6968 0.4744; 0.5342 0.9043 0.4438; 0.3053 0.4869 0.6931; 0.5327 0.7515 0.6888; 0.3409 0.6576 0.9789; 0.5036 0.8929 0.9184; 0.6756 0.9993 0.2153; 0.8293 0.2232 0.1791; 0.6792 0.1588 0.4499; 0.8308 0.4130 0.4618; 0.6792 0.9948 0.6935; 0.8320 0.2531 0.6922; 0.6857 0.1739 0.9193; 0.8333 0.4124 0.9483; 0.6473 0.4854 0.1785; 0.8630 0.7643 0.1768; 0.6740 0.6631 0.4563; 0.8381 0.9121 0.4426; 0.6975 0.5151 0.6950; 0.8349 0.7547 0.6880; 0.6708 0.6679 0.9488; 0.8656 0.9007 0.9279"}}, "run_times": ["one phase's search with PET-MAD, and its r²SCAN+rVV10 relaxations in our DFT code, 3 runs (96 atoms): 174 to 857 s each on 4 vCPUs (AMD EPYC).", "one phase's search with PET-MAD, and its r²SCAN+rVV10 relaxations in our DFT code, 3 runs (96 atoms): 151 to 398 s each on 8 vCPUs (AMD EPYC).", "one route's r²SCAN+rVV10 relaxations and elastic bands in our DFT code, with starts and steps from PET-MAD (96 atoms): 1,020 s on 4 vCPUs (AMD EPYC).", "r²SCAN+rVV10 single points in our DFT code, with a search for lower electronic states and Bader charges (96 atoms): 548 s on 8 vCPUs (AMD EPYC).", "the phases, bands and saddle relaxed again in r²SCAN, in our DFT code, with steps from PET-MAD (96 atoms): 628 s on 4 vCPUs (AMD EPYC).", "r²SCAN single points in our DFT code, with a search for lower electronic states (96 atoms): 162 s on 8 vCPUs (AMD EPYC).", "the phases, bands and saddle relaxed again in PBEsol, in our DFT code, with steps from PET-MAD (96 atoms): 543 s on 4 vCPUs (AMD EPYC).", "PBEsol single points in our DFT code, with a search for lower electronic states (96 atoms): 182 s on 8 vCPUs (AMD EPYC).", "the phases, bands and saddle relaxed again in LDA, in our DFT code, with steps from PET-MAD (96 atoms): 477 s on 4 vCPUs (AMD EPYC).", "LDA single points in our DFT code, with a search for lower electronic states (96 atoms): 122 s on 8 vCPUs (AMD EPYC).", "HSE06 single points in our DFT code, with a search for lower electronic states (96 atoms): 37 s on one H200."]}